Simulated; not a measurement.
{"formula": "NbV3Te8", "space_group": "Cm", "property": "magnetic ground state among collinear orders", "method": {"name": "r²SCAN+rVV10", "program": "dft", "known_error": "On metals of V to Ni other than oxides and halides in our tests, it told rightly whether a magnet has a net moment or is an antiferromagnet in 82 of 96, made strong magnets' net moments 14% too large on average, and gave moments to 13 of 22 that have no magnetic order. Its competing phases and elements may have used any of our builds. Put on one zero, their energies agreed within 0.13 meV per atom in nine of ten, but about one magnetic run in fifty ended in another state."}, "notes": ["The moments are spins alone, and a site's is that within a sphere whose radius is about 0.4 of its atom's shortest bond.", "A label such as V1 counts that element's sites, in the structure's order.", "The values with spin–orbit coupling rest on a further run, with no atom moved and the spins started along c. All the others leave it out.", "Plain r²SCAN's moments in the antiferromagnetic metals that we tested were about right where the measured ones are large, but 1 to 2 μB too high where those are about 2 μB or less. Plain r²SCAN also gives moments, small or large, to many metals that have no magnetic order."], "caution": "Some of these results are doubtful; see the notes after them.", "structure": {"cell": {"a": 12.617, "b": 7.323, "c": 8.202, "beta": 121.15}, "sites": [["Nb", "2a", 0, 0, 0], ["V", "2a", 0.4854, 0, 0.0042], ["V", "4b", 0.2576, 0.2249, 0.0049], ["Te", "2a", 0.2436, 0, 0.738], ["Te", "2a", 0.2543, 0, 0.263], ["Te", "2a", 0.7412, 0, 0.2231], ["Te", "2a", 0.7443, 0, 0.7633], ["Te", "4b", 0.0011, 0.2543, 0.26], ["Te", "4b", 0.003, 0.2572, 0.7597]], "relaxed_in": "r²SCAN+rVV10", "starting_structure": "a calculated one from the Alexandria database"}, "values": {"magnetic_order": "antiferromagnetic", "kind_of_order_is_decided_in_this_method": false, "net_moment_μB_per_formula_unit": 0.0, "site_moments_μB": {"V1": [1.66, -1.66], "V2": [1.67, -1.67], "Te3": [0.03, -0.03], "Te1": [0.13, -0.13], "Te5": [0.08, -0.08], "Te2": [0.05, -0.05], "Te4": [0.04, -0.04]}, "with_spin_orbit": {"sizes_of_spin_moments_μB": {"V": 1.69}}, "without_it_on_the_same_k_points": {"sizes_of_spin_moments_μB": {"V": 1.68}}, "list_of_orders_from_another_structure_or_filling": [{"order": "parallel spins", "energy_meV_per_magnetic_atom": 0}, {"order": "spins opposed in none of the V–V pairs at 3.67 Å, none at 6.35 Å and all at 7.26 Å", "energy_meV_per_magnetic_atom": 4.0}, {"order": "spins opposed in 2/3 of the V–V pairs at 3.67 Å, 1/3 at 6.35 Å and 1/3 at 7.26 Å", "energy_meV_per_magnetic_atom": 11.5}, {"order": "the ground state's order (spins opposed in 1/3 of the V–V pairs at 3.67 Å, 2/3 at 6.35 Å and 2/3 at 7.26 Å)", "energy_meV_per_magnetic_atom": 18.6}]}, "ground_state": {"method": "r²SCAN+rVV10", "program": "dft", "energy_above_hull_meV_per_atom": 80}, "notes_on_the_results": {"notes": ["By their coarse meshes of k-points, the list's energies can be several meV off.", "The runs in the list of orders had another structure, spin state or filling of the orbitals than the ground state, so their energies don't measure the coupling of its spins.", "The crystal's structure is within 0.1 Å of space group R3m.", "The crystal's relaxation began in space group R-3m with 12 atoms in the primitive cell, and didn't keep that symmetry.", "The magnetic order is undecided, since the lowest states are too close to rank with confidence. One of them has a net moment of 4.8 μB per formula unit, and the values are for another. Spins are parallel out to 3.31 Å, and opposed in all of the V1–V2 pairs at 3.98 Å and in none of the V2–V2 pairs at 4.03 Å. The spins form (100) layers 2.5 to 2.9 Å apart, two up and two down.", "This is the lowest state found from seven collinear starts. The list's distances and energies, per V, are from rougher runs with fewer k-points, on the structure to which parallel spins first relaxed. With the two compared states relaxed and with the full k-points, this state lies 1.5 meV per V below parallel spins. The list leaves out further states, from +24 up.", "This order ends lower than in the list, after a relaxation that strains the crystal by up to 1.1% and shifts atoms by up to 0.21 Å.", "Parallel spins gain 41 meV per V by a distortion that changes the crystal's symmetry, to which an opposed order led, and the comparison allows for that."]}}